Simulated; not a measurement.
{"formula": "Ir2NiGa", "space_group": "P4/mmm", "property": "Mössbauer parameters", "of": {"nucleus": "193Ir"}, "method": {"name": "r²SCAN", "program": "dft", "known_error": "These runs use the DFT code's usual PAW data, as the ground state did."}, "notes": ["The hyperfine field rests on the calculated magnetic order, leaves out its orbital and dipolar parts, which can be as large, and isn't given as a value. It has hardly been tested at this nucleus, and may be several times off.", "Spin–orbit coupling is left out, which can move the gradients at and beside Ir. In our tests it moved some heavy elements' by next to nothing, and Bi's in Bi₂Se₃ by over half.", "The gradients are those of the magnetic state, whose order, uneven filling of the orbitals or slight distortion can give a site a gradient or an asymmetry that the structure's symmetry forbids."], "caution": "The crystal's structure or ground state is in some doubt; see the notes after the results.", "values": {"sites": {"Ir": {"isomer_shift_mm_per_s": -0.71, "quadrupole_splitting_mm_per_s": -0.36, "Vzz_1e21_V_per_m2": -2.33, "asymmetry": 0.24, "Vzz_axis": "at right angles to c", "contact_hyperfine_field_T": null}}}, "structure": {"cell": {"a": 4.2, "c": 2.974}, "sites": [["Ir", "2e", 0, 0.5, 0.5], ["Ni", "1a", 0, 0, 0], ["Ga", "1c", 0.5, 0.5, 0]], "relaxed_in": "r²SCAN", "starting_structure": "a calculated one from the Alexandria database"}, "ground_state": {"method": "r²SCAN", "program": "dft", "energy_above_hull_meV_per_atom": 18, "magnetic_order": "antiferromagnetic"}, "notes_on_the_results": {"notes": ["The parameters are for atoms at rest. Velocities are for the γ ray of 73 keV. The splitting has the sign of eQVzz, for the ground level's tabulated quadrupole moment Q of +751 mb (Stone, IAEA, INDC(NDS)-0833, 2021).", "At Ir, a coarser mesh of k-points changes the quadrupole splitting by 0.02 mm/s.", "At Ir the calculation gives a contact hyperfine field of zero.", "By Löwdin's projections in the DFT code, Ir's d orbitals hold 8.10 electrons, and dxy + dx²−y² − (dxz + dyz)/2 − dz² is +0.05, with z along the axis of Vzz. These counts move charge from anions to cations, so they compare only between sites with like neighbours, and to about 0.03 electron. A positive imbalance makes Vzz more positive, but uneven p orbitals, which aren't counted, often outweigh it.", "The isomer shift is against Ir metal, from the density at the nucleus by a straight line that is fitted to the measured shifts of 7 sites. So few sites make the known error itself unsure, and five of them are complex ions, which we calculated in salts of our own choice.", "The remaining notes are on the crystal's structure and ground state.", "Only some starts reach its moments, and DFT often gives such a metal moments that the real one lacks, so this one's may not be real."]}, "run_times": {"this_property": ["r²SCAN single point with electric field gradients (8 atoms, 3,872 k-points, spin-polarised): 98 s on 16 vCPUs (Intel Xeon).", "r²SCAN single point with electric field gradients on a coarser k-mesh as a check (8 atoms, 1,782 k-points, spin-polarised): 70 s on 4 vCPUs (Intel Xeon).", "r²SCAN single point (8 atoms, 792 k-points, spin-polarised): 90 s on 4 vCPUs (AMD EPYC).", "Together these used 37 vCPU-minutes."]}}